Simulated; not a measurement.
{"formula": "Pb8Y6OF32", "space_group": "R-3", "property": "orbital make-up of the electronic states", "method": {"name": "r²SCAN, with Löwdin's projections of the states", "program": "our DFT code", "known_error": "In our tests on 61 crystals, our DFT code and VASP agreed within 0.05 eV on a centre and 1 point on a share nine times in ten, but another choice of orbitals often changes a share by 10 to 60% of itself, and typically moves a centre by 0.1 eV, or by 0.3 for an early metal's d and 0.7 for a metal's p."}, "notes": ["Our DFT code projects the states on free atoms' orbitals, made orthogonal by Löwdin's method, and our own script averages over energy, so counts and shares are approximate.", "A shell's centre is the mean energy of the middle 80% of its filled states, over all its element's atoms, and its marks are the means around their 10% and 90% points. Its count includes its share of the bonds, so a formally empty shell has one too.", "What a shell has below the lowest energy that is counted, as in the 2s bands of N, O and F, is left out, so its count can be short.", "Energies are from the valence-band top, and states are counted down to −12 eV, or −17 for Pb 6s. A shell may have gaps between its marks, so its centre is a mean and needn't be a level. Weight in a distant band can pull a mark far out, and the centre too.", "The shares of the highest filled and the lowest empty state are means over any states that are degenerate with them. Those within 0.3 eV can differ, since a flatter band nearby can outweigh that state.", "The rest of the states lies in shells that aren't named, such as most elements' outer s, or in no orbital, as between the atoms. Most metals' empty p shells aren't projected on, so their neighbours' counts and shares take in part of that weight.", "The d shell of Y is wide enough to take in part of the neighbours' states, so its weight in the filled states can be too high.", "These states are calculated without spin–orbit coupling, which would split Pb 6p.", "The remaining notes are on the crystal's structure and ground state.", "The gap of a halide in r²SCAN is typically 25 to 35% too narrow, by our tests.", "With spin–orbit coupling a gap in r²SCAN is usually too narrow, so it needn't be nearer the real one than the gap without."], "caution": "The crystal's structure or ground state is in some doubt; see the notes after the results.", "structure": {"cell": {"a": 10.935, "c": 19.938}, "sites": [["Pb", "6c", 0, 0, 0.2665], ["Pb", "18f", 0.0383, 0.2124, 0.9213], ["Y", "18f", 0.0588, 0.2541, 0.4135], ["O", "3a", 0, 0, 0], ["F", "6c", 0, 0, 0.1421], ["F", "18f", 0.047, 0.5777, 0.1667], ["F", "18f", 0.0419, 0.257, 0.0433], ["F", "18f", 0.0367, 0.158, 0.6132], ["F", "18f", 0.0362, 0.2313, 0.7795], ["F", "18f", 0.0574, 0.2543, 0.2974]], "relaxed_in": "r²SCAN", "starting_structure": "a measured one from the Crystallography Open Database"}, "values": {"filled_shells": {"Pb 6s": {"electrons_per_atom": 1.9, "centre_eV": -5.18, "lower_mark_eV": -7.2, "upper_mark_eV": -1.3}, "Pb 6p": {"electrons_per_atom": 0.7, "centre_eV": -3.9, "lower_mark_eV": -5.0, "upper_mark_eV": -0.7}, "Y 4d": {"electrons_per_atom": 0.9, "centre_eV": -4.24, "lower_mark_eV": -5.3, "upper_mark_eV": -3.1}, "O 2p": {"electrons_per_atom": 5.0, "centre_eV": -0.15, "lower_mark_eV": -2.7, "upper_mark_eV": 0.0}, "F 2p": {"electrons_per_atom": 5.6, "centre_eV": -3.45, "lower_mark_eV": -4.9, "upper_mark_eV": -2.3}}, "shares_within_0.3_eV_of_the_valence_band_top_percent": {"O 2p": 71, "Pb 6p": 11, "F 2p": 9, "Pb 6s": 7, "the rest": 2}, "shares_within_0.3_eV_of_the_conduction_band_bottom_percent": {"Pb 6p": 74, "F 2p": 8, "Y 4d": 3, "Pb 6s": 1, "O 2p": 1, "the rest": 13}, "shares_of_the_highest_filled_state_percent": {"O 2p": 72, "Pb 6p": 11, "F 2p": 8, "Pb 6s": 7, "the rest": 2}, "shares_of_the_lowest_empty_state_percent": {"Pb 6p": 74, "O 2p": 4, "F 2p": 4, "Y 4d": 2, "Pb 6s": 1, "the rest": 16}}, "ground_state": {"method": "r²SCAN", "program": "our DFT code", "energy_above_hull_meV_per_atom": 22, "magnetic_order": "none"}, "notes_on_the_results": {"notes": ["The remaining notes are on the crystal's structure and ground state.", "The ground state's band edges weren't searched for again with spin–orbit coupling, so its gap with that may be too wide."]}, "run_times": {"this_property": ["Our DFT code, r²SCAN single point with density of states (47 atoms, 3×3×3 k-mesh, 7×7×7 k-mesh for the density of states): 81 s on 16 vCPUs (AMD EPYC)."]}}